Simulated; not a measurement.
{"formula": "Tl2SiS3", "space_group": "P-1", "property": "shifts of the vibrations at Γ with pressure", "method": {"name": "harmonic modes at Γ, from force constants by displacements in r²SCAN+rVV10, in cells with 2% less and more volume, with the shape and atoms relaxed", "program": "The DFT code, with our own scripts for the modes and their slopes", "known_error": "In our tests on 14 insulators without moments, half of 62 measured slopes, all under 10 cm⁻¹ per GPa, were met within 0.4, and nine in ten within 1.1."}, "notes": ["A Grüneisen parameter is −d ln ν/d ln V, and a slope is that times the frequency over the bulk modulus, both at zero pressure and 0 K.", "Under 50 cm⁻¹ neither a Grüneisen parameter nor a slope counts as a value, since a small error in the forces can change them much.", "In our tests, two codes' Grüneisen parameters differed by up to 0.15 for lines above 170 cm⁻¹, and mostly by up to 0.4 for those from 90 to 150, and none under 90 was compared. For a line near 90 cm⁻¹ that pressure softens fast, they were −5.9 and −4.4.", "Polar modes are taken at their transverse frequencies.", "The cell's angles change too, so the axes' changes needn't add up to the volume's.", "The vibrations are calculated without spin–orbit coupling, which can shift them with such heavy atoms.", "The remaining notes are on the crystal's structure and ground state.", "The gap in r²SCAN+rVV10 is typically 20 to 30% too narrow, by our tests.", "With spin–orbit coupling a gap in r²SCAN+rVV10 is usually too narrow, so it needn't be nearer the real one than the gap without."], "caution": "The crystal's structure or ground state is in some doubt; see the notes after the results.", "values": {"highest_mode_slope_cm-1_per_GPa": 5.5, "highest_mode_gruneisen_parameter": 0.21, "least_gruneisen_parameter_of_modes_from_50_cm-1": 0.04, "modes": [{"frequency_cm-1": 33, "symmetry": "Ag", "allowed_in": "Raman", "gruneisen_parameter": null, "slope_cm-1_per_GPa": null, "kinetic_energy_and_motion": "Tl 95%"}, {"frequency_cm-1": 35, "symmetry": "Ag", "allowed_in": "Raman", "gruneisen_parameter": null, "slope_cm-1_per_GPa": null, "kinetic_energy_and_motion": "Tl 99%"}, {"frequency_cm-1": 35, "symmetry": "Au", "allowed_in": "infrared", "gruneisen_parameter": null, "slope_cm-1_per_GPa": null, "kinetic_energy_and_motion": "Tl 96%"}, {"frequency_cm-1": 38, "symmetry": "Ag", "allowed_in": "Raman", "gruneisen_parameter": null, "slope_cm-1_per_GPa": null, "kinetic_energy_and_motion": "Tl 92%"}, {"frequency_cm-1": 41, "symmetry": "Ag", "allowed_in": "Raman", "gruneisen_parameter": null, "slope_cm-1_per_GPa": null, "kinetic_energy_and_motion": "Tl 97%"}, {"frequency_cm-1": 42, "symmetry": "Au", "allowed_in": "infrared", "gruneisen_parameter": null, "slope_cm-1_per_GPa": null, "kinetic_energy_and_motion": "Tl 87%"}, {"frequency_cm-1": 44, "symmetry": "Au", "allowed_in": "infrared", "gruneisen_parameter": null, "slope_cm-1_per_GPa": null, "kinetic_energy_and_motion": "Tl 94%"}, {"frequency_cm-1": 45, "symmetry": "Ag", "allowed_in": "Raman", "gruneisen_parameter": null, "slope_cm-1_per_GPa": null, "kinetic_energy_and_motion": "Tl 99%"}, {"frequency_cm-1": 52, "symmetry": "Ag", "allowed_in": "Raman", "gruneisen_parameter": 1.3, "slope_cm-1_per_GPa": 3.1, "kinetic_energy_and_motion": "Tl 95%"}, {"frequency_cm-1": 65, "symmetry": "Au", "allowed_in": "infrared", "gruneisen_parameter": 2.1, "slope_cm-1_per_GPa": 6.4, "kinetic_energy_and_motion": "S 60%, Tl 23%, Si 16%; shifts Si₂S₆ groups"}, {"frequency_cm-1": 77, "symmetry": "Ag", "allowed_in": "Raman", "gruneisen_parameter": 2.0, "slope_cm-1_per_GPa": 7.4, "kinetic_energy_and_motion": "S 92%; turns Si₂S₆ groups"}, {"frequency_cm-1": 77, "symmetry": "Au", "allowed_in": "infrared", "gruneisen_parameter": 1.9, "slope_cm-1_per_GPa": 6.8, "kinetic_energy_and_motion": "S 56%, Tl 29%; shifts Si₂S₆ groups"}, {"frequency_cm-1": 92, "symmetry": "Au", "allowed_in": "infrared", "gruneisen_parameter": 1.3, "slope_cm-1_per_GPa": 5.6, "kinetic_energy_and_motion": "S 52%, Tl 34%; shifts Si₂S₆ groups"}, {"frequency_cm-1": 100, "symmetry": "Ag", "allowed_in": "Raman", "gruneisen_parameter": 1.3, "slope_cm-1_per_GPa": 6.3, "kinetic_energy_and_motion": "S 84%; turns Si₂S₆ groups"}, {"frequency_cm-1": 115, "symmetry": "Ag", "allowed_in": "Raman", "gruneisen_parameter": 1.2, "slope_cm-1_per_GPa": 6.6, "kinetic_energy_and_motion": "S 79%, Si 15%; turns Si₂S₆ groups"}, {"frequency_cm-1": 119, "symmetry": "Au", "allowed_in": "infrared", "gruneisen_parameter": 1.0, "slope_cm-1_per_GPa": 5.8, "kinetic_energy_and_motion": "S 94%; bends Si₂S₆ groups"}, {"frequency_cm-1": 124, "symmetry": "Au", "allowed_in": "infrared", "gruneisen_parameter": 0.7, "slope_cm-1_per_GPa": 4.3, "kinetic_energy_and_motion": "S 96%; bends Si₂S₆ groups"}, {"frequency_cm-1": 160, "symmetry": "Ag", "allowed_in": "Raman", "gruneisen_parameter": 0.6, "slope_cm-1_per_GPa": 4.2, "kinetic_energy_and_motion": "S 99%; bends Si₂S₆ groups"}, {"frequency_cm-1": 175, "symmetry": "Ag", "allowed_in": "Raman", "gruneisen_parameter": 0.4, "slope_cm-1_per_GPa": 3.3, "kinetic_energy_and_motion": "S 91%; bends Si₂S₆ groups"}, {"frequency_cm-1": 186, "symmetry": "Au", "allowed_in": "infrared", "gruneisen_parameter": 0.11, "slope_cm-1_per_GPa": 1.0, "kinetic_energy_and_motion": "S 88%; bends Si₂S₆ groups"}, {"frequency_cm-1": 201, "symmetry": "Ag", "allowed_in": "Raman", "gruneisen_parameter": 0.45, "slope_cm-1_per_GPa": 4.3, "kinetic_energy_and_motion": "S 80%, Si 19%; bends Si₂S₆ groups"}, {"frequency_cm-1": 220, "symmetry": "Au", "allowed_in": "infrared", "gruneisen_parameter": 0.2, "slope_cm-1_per_GPa": 2.1, "kinetic_energy_and_motion": "S 89%; bends Si₂S₆ groups"}, {"frequency_cm-1": 228, "symmetry": "Ag", "allowed_in": "Raman", "gruneisen_parameter": 0.04, "slope_cm-1_per_GPa": 0.4, "kinetic_energy_and_motion": "S 67%, Si 33%; bends Si₂S₆ groups"}, {"frequency_cm-1": 239, "symmetry": "Au", "allowed_in": "infrared", "gruneisen_parameter": 0.25, "slope_cm-1_per_GPa": 2.8, "kinetic_energy_and_motion": "S 87%; bends Si₂S₆ groups"}, {"frequency_cm-1": 276, "symmetry": "Ag", "allowed_in": "Raman", "gruneisen_parameter": 0.13, "slope_cm-1_per_GPa": 1.7, "kinetic_energy_and_motion": "S 74%, Si 26%; bends Si₂S₆ groups"}, {"frequency_cm-1": 378, "symmetry": "Au", "allowed_in": "infrared", "gruneisen_parameter": 0.17, "slope_cm-1_per_GPa": 3.0, "kinetic_energy_and_motion": "S 93%; stretches Si–S"}, {"frequency_cm-1": 382, "symmetry": "Ag", "allowed_in": "Raman", "gruneisen_parameter": 0.28, "slope_cm-1_per_GPa": 5.0, "kinetic_energy_and_motion": "Si 54%, S 46%; stretches Si–S antisymmetrically"}, {"frequency_cm-1": 404, "symmetry": "Ag", "allowed_in": "Raman", "gruneisen_parameter": 0.26, "slope_cm-1_per_GPa": 4.9, "kinetic_energy_and_motion": "S 100%; stretches Si–S symmetrically"}, {"frequency_cm-1": 490, "symmetry": "Au", "allowed_in": "infrared", "gruneisen_parameter": 0.21, "slope_cm-1_per_GPa": 4.9, "kinetic_energy_and_motion": "Si 59%, S 41%; stretches Si–S"}, {"frequency_cm-1": 510, "symmetry": "Au", "allowed_in": "infrared", "gruneisen_parameter": 0.06, "slope_cm-1_per_GPa": 1.4, "kinetic_energy_and_motion": "Si 64%, S 36%; stretches Si–S"}, {"frequency_cm-1": 552, "symmetry": "Ag", "allowed_in": "Raman", "gruneisen_parameter": 0.19, "slope_cm-1_per_GPa": 4.9, "kinetic_energy_and_motion": "Si 65%, S 35%; stretches Si–S"}, {"frequency_cm-1": 565, "symmetry": "Au", "allowed_in": "infrared", "gruneisen_parameter": 0.23, "slope_cm-1_per_GPa": 6.0, "kinetic_energy_and_motion": "Si 65%, S 35%; stretches Si–S antisymmetrically"}, {"frequency_cm-1": 565, "symmetry": "Ag", "allowed_in": "Raman", "gruneisen_parameter": 0.21, "slope_cm-1_per_GPa": 5.5, "kinetic_energy_and_motion": "Si 66%, S 34%; stretches Si–S"}], "bulk_modulus_GPa": 21, "percent_change_of_axes_for_1_percent_of_volume": {"a": 0.54, "b": 0.32, "c": 0.22}}, "structure": {"cell": {"a": 6.549, "b": 6.681, "c": 8.328, "alpha": 68.2, "beta": 90.86, "gamma": 68.52}, "sites": [["Tl", "2i", 0.0592, 0.1115, 0.1713], ["Tl", "2i", 0.3112, 0.2574, 0.6098], ["Si", "2i", 0.4538, 0.4318, 0.1789], ["S", "2i", 0.1277, 0.5076, 0.2269], ["S", "2i", 0.2996, 0.7474, 0.5977], ["S", "2i", 0.479, 0.7511, 0.9962]], "relaxed_in": "r²SCAN+rVV10", "starting_structure": "a calculated one from the Materials Project"}, "ground_state": {"method": "r²SCAN+rVV10", "program": "dft", "energy_above_hull_meV_per_atom": 0, "magnetic_order": "none"}, "notes_on_the_results": {"notes": ["A separate calculation of its harmonic spectrum, by frozen waves, found no imaginary mode at its own wavevectors.", "The remaining notes are on the crystal's structure and ground state.", "Learned potentials relaxed some other structures of this formula and put them higher, and DFT didn't calculate them, so one may still be lower."]}, "run_times": {"this_property": ["r²SCAN+rVV10 relaxation in a fixed cell, 11 runs (12 atoms, 120 k-points): from 16 s (4 steps) to 39 s (6 steps) on 16 vCPUs (AMD EPYC), summing to 4.7 min.", "r²SCAN+rVV10 finite-difference Γ-point phonons with their ground state, 3 runs (12 atoms, 48 k-points): 58 s to 3.7 min each on 16 vCPUs, summing to 6.5 min.", "Together these used 3.0 vCPU-hours."]}}